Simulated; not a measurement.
{"material": "amorphous SiO₂/largely crystalline HfO₂ with an oxide layer of 75% Ca and 25% P", "family": "dipole layers between amorphous silica and largely crystalline hafnia", "design": {"dopant": "P", "codopant": "Ca", "share": 75}, "added_cations_1e14_per_cm2": {"Ca": 5.44, "P": 1.81}, "method": "Learned potentials made this structure. NEP89 quenched the two films, and PET-MAD relaxed them, and then, with every mass set to 25 u, melted the middle of the stack at 5000 K, held it at 3200 K for 4.5 ps, cooled it to 1400 K in 9 ps and then to 100 K, and relaxed it. r²SCAN at 500 eV (PAW, Γ point, dipole correction) then relaxed it for up to 12 steps, towards 0.12 eV/Å. Atoms tagged 0 stayed where the potentials put them, and those tagged 2 moved as one body. The undoped stacks' and crystalline oxides' values were calculated beforehand in the DFT code, with the same PAW files. A threshold shift is the vacuum step of a blank, which is the same stack with a layer of HfO₂, less this stack's. In trials with P alone, no chain of bonds joined the silica to the hafnia in 3 of 16 cells. The shift of such a cell is that of two separate faces with the oxide between them, and not of a bonded gate stack.", "check_against_measurements": "This method missed its check: for six elements, differences between mean shifts were 0.32 V off, where 0.25 was allowed and predicting no change gives 0.44. That supports a large change's direction, and not its size. The other quantities are unchecked. No measured shift was compared for Ca. No measured shift was compared for P.", "limits": "There is no silicon channel, gate metal or fixed charge, and the layer was put at the interface by hand. The potentials have no explicit long-range electrostatics. PET-MAD's energies favour large dipoles more than r²SCAN's do, so it probably exaggerates differences between layers. The slab's free faces can set its gap. The melt's height is fixed by an assumed volume for each oxide, which the added thickness mostly repeats.", "note": "This is one small glass. Its step scatters from glass to glass by 0.6 to 1.2 V, depending on the layer, so only the mean of many is a prediction. A state's shares are as the DFT code divides it among the atoms, and another division would give other shares.", "zero_of_the_shifts": "The blank only adds HfO₂ to HfO₂, which should shift nothing, yet its vacuum step lies 0.26 ± 0.05 V from that of the stack with no layer, for an unknown cause. So the zero of these shifts is unsure by about that much, and those from the blank were mostly more negative than the measured ones.", "threshold_shift_of_all_cells_V": {"mean": -0.69, "standard_error": 0.088, "cells": 128, "mean_from_the_stack_with_no_layer": -0.425}, "r2SCAN": {"vacuum_step_hafnia_less_silica_eV": -2.008, "slab_gap_eV": 3.529, "highest_filled_state_shares": {"O": 0.96, "Si": 0.0, "Hf": 0.0, "Ca": 0.02, "P": 0.02}, "lowest_empty_state_shares": {"O": 0.4, "Si": 0.0, "Hf": 0.59, "Ca": 0.0, "P": 0.0}, "threshold_shift_V": 0.547, "largest_force_left_eV_per_angstrom": 0.113, "dopants": {"Ca": {"effective_coordination_number": 5.06, "oxygen_bond_angstrom": 2.352, "share_of_its_oxygens_on_Si": 0.21, "share_of_its_oxygens_on_Hf": 0.62}, "P": {"effective_coordination_number": 3.89, "oxygen_bond_angstrom": 1.541, "share_of_its_oxygens_on_Si": 0.38, "share_of_its_oxygens_on_Hf": 0.12}}, "Si_O_Si_bridges": 46, "oxygens_on_one_Si": 5, "O_O_bonds": 0}, "structure_from_the_learned_potentials": {"cell_angstrom": [10.5, 10.5, 29.0], "elements": "O Si O O O O O O O O O O O Si Si Si O O Si Si O O O O Si Si O Si Si O Si O Si O O O O Si O Si Si O O O Si O O O O O Si O O O O O O O Si O Si O Si O O Si Si Si Si O O O Hf O O Hf Hf O O O O O O O O O O O O Hf O O O Hf O Hf O O O O O O Hf O Hf O O Hf Hf Hf O O Hf O O O Hf Hf O O O O Hf O Hf Hf O Hf O Hf O Hf O O Hf Hf O O O Hf O O O Hf O Ca O P Ca O O O Ca O P O Ca Ca O Ca O O O", "tags": "0110011100010000110011011111000110010011100000101001011000011110001100111112112222211121222111121121222111221121222211221121212211222112221112121111111111111111111", "positions_angstrom": [[9.02, 7.674, 6.043], [7.518, 7.835, 12.172], [3.304, 7.074, 10.73], [6.569, 7.898, 8.652], [5.704, 0.952, 7.694], [0.848, 8.098, 11.907], [2.259, 4.442, 17.592], [2.598, 1.864, 9.553], [7.184, 9.766, 6.105], [5.627, 4.313, 5.477], [6.888, 3.154, 7.361], [1.296, 3.616, 11.29], [9.786, 10.264, 6.002], [10.114, 6.482, 6.381], [3.222, 9.884, 6.323], [6.782, 3.162, 5.733], [0.427, 7.528, 14.475], [2.126, 6.184, 12.941], [4.653, 4.762, 6.742], [9.652, 3.538, 6.017], [5.741, 5.897, 10.376], [3.794, 8.224, 13.234], [3.261, 10.345, 7.875], [5.774, 2.671, 9.748], [5.947, 5.444, 11.892], [2.421, 6.185, 9.693], [1.644, 10.003, 10.234], [0.638, 6.907, 13.02], [9.175, 4.836, 8.639], [6.327, 1.685, 5.242], [5.993, 0.391, 6.17], [7.054, 10.115, 10.124], [0.366, 9.434, 11.107], [0.166, 2.249, 5.876], [3.303, 5.57, 6.318], [9.484, 9.398, 10.375], [5.41, 5.811, 7.708], [2.508, 6.942, 6.735], [6.361, 8.999, 12.352], [5.404, 2.658, 11.308], [7.929, 8.828, 9.49], [2.224, 7.022, 8.327], [3.272, 8.268, 6.242], [9.987, 6.098, 7.973], [8.67, 9.215, 6.533], [1.891, 0.118, 5.701], [7.954, 7.603, 10.669], [4.352, 3.371, 7.579], [5.74, 1.18, 11.879], [10.084, 5.055, 5.57], [0.534, 0.724, 6.405], [9.591, 4.316, 10.125], [1.067, 7.062, 6.023], [2.542, 0.791, 13.52], [6.247, 3.852, 12.054], [8.748, 9.251, 8.155], [8.274, 3.358, 5.161], [9.363, 3.619, 7.6], [5.638, 2.512, 8.167], [3.839, 3.046, 11.52], [6.744, 10.444, 11.655], [4.528, 5.727, 12.62], [0.236, 4.856, 11.117], [4.597, 10.316, 5.602], [0.81, 0.624, 8.034], [6.348, 6.304, 8.908], [2.627, 3.241, 10.421], [3.452, 6.97, 12.349], [2.168, 0.381, 8.924], [7.698, 5.417, 8.903], [6.983, 6.415, 12.747], [0.945, 6.036, 10.287], [2.011, 7.312, 19.672], [2.397, 7.536, 17.761], [7.486, 8.704, 20.206], [1.996, 0.734, 23.406], [2.098, 0.384, 19.909], [0.618, 5.838, 19.687], [3.745, 7.133, 23.838], [3.745, 9.94, 23.779], [7.244, 9.942, 23.786], [7.247, 1.883, 23.837], [3.746, 4.69, 23.784], [7.951, 0.736, 19.43], [6.965, 3.143, 20.15], [1.892, 10.001, 18.166], [8.985, 4.737, 21.83], [6.026, 1.825, 17.821], [8.994, 7.458, 22.022], [8.994, 0.736, 23.408], [5.494, 9.985, 21.825], [5.91, 9.737, 18.433], [0.396, 8.581, 20.241], [5.939, 1.044, 19.539], [1.852, 2.106, 18.646], [1.996, 5.985, 23.411], [8.966, 7.501, 18.507], [3.523, 2.444, 15.179], [8.984, 9.986, 21.824], [7.269, 8.29, 16.45], [7.243, 4.692, 23.792], [5.494, 4.736, 21.829], [5.496, 0.735, 23.41], [3.962, 0.663, 19.21], [5.469, 4.679, 19.676], [5.032, 4.503, 17.796], [3.745, 1.881, 23.836], [0.246, 3.321, 22.31], [0.501, 0.948, 17.472], [1.955, 4.094, 19.513], [1.993, 4.732, 21.828], [0.023, 0.746, 19.685], [3.747, 8.57, 22.308], [1.996, 2.206, 22.019], [5.496, 7.458, 22.025], [1.993, 9.981, 21.823], [3.899, 9.226, 17.955], [9.058, 5.918, 19.762], [0.243, 9.94, 23.776], [0.246, 7.133, 23.836], [3.372, 8.767, 20.142], [9.371, 2.083, 17.485], [0.246, 8.57, 22.306], [1.494, 1.032, 15.744], [7.245, 3.326, 22.313], [9.233, 9.576, 19.573], [7.247, 7.134, 23.839], [3.746, 3.322, 22.31], [0.18, 3.326, 20.271], [8.998, 2.567, 19.375], [0.247, 1.881, 23.835], [8.994, 5.987, 23.414], [5.498, 2.208, 22.024], [8.845, 4.432, 18.652], [6.824, 7.887, 18.387], [5.496, 5.986, 23.414], [8.996, 2.21, 22.022], [0.244, 4.691, 23.781], [6.89, 6.113, 19.592], [3.617, 5.889, 17.278], [3.825, 3.338, 20.189], [1.995, 7.455, 22.021], [3.963, 6.041, 15.399], [7.245, 8.575, 22.31], [1.373, 3.011, 14.126], [5.275, 7.876, 15.077], [4.966, 7.405, 17.801], [9.134, 10.033, 13.314], [3.143, 4.431, 14.061], [10.21, 5.641, 12.467], [10.476, 10.293, 12.593], [8.716, 8.493, 13.12], [2.28, 9.338, 14.49], [3.971, 9.469, 16.048], [2.219, 1.839, 14.556], [3.432, 5.817, 19.65], [9.47, 8.065, 16.193], [7.648, 0.483, 16.841], [9.622, 9.901, 17.56], [3.883, 2.468, 17.374], [9.155, 10.29, 14.787], [8.06, 0.394, 12.581], [2.955, 4.624, 9.573]]}, "structure_after_r2SCAN": {"cell_angstrom": [10.5, 10.5, 29.0], "elements": "O Si O O O O O O O O O O O Si Si Si O O Si Si O O O O Si Si O Si Si O Si O Si O O O O Si O Si Si O O O Si O O O O O Si O O O O O O O Si O Si O Si O O Si Si Si Si O O O Hf O O Hf Hf O O O O O O O O O O O O Hf O O O Hf O Hf O O O O O O Hf O Hf O O Hf Hf Hf O O Hf O O O Hf Hf O O O O Hf O Hf Hf O Hf O Hf O Hf O O Hf Hf O O O Hf O O O Hf O Ca O P Ca O O O Ca O P O Ca Ca O Ca O O O", "tags": "0110011100010000110011011111000110010011100000101001011000011110001100111112112222211121222111121121222111221121222211221121212211222112221112121111111111111111111", "positions_angstrom": [[9.02, 7.674, 6.043], [7.504, 7.776, 12.147], [3.324, 7.031, 10.703], [6.569, 7.898, 8.652], [5.704, 0.952, 7.694], [0.885, 8.042, 11.856], [2.284, 3.914, 17.447], [2.622, 1.859, 9.52], [7.184, 9.766, 6.105], [5.627, 4.313, 5.477], [6.888, 3.154, 7.361], [1.318, 3.576, 11.266], [9.786, 10.264, 6.002], [10.114, 6.482, 6.381], [3.222, 9.884, 6.323], [6.782, 3.162, 5.733], [0.502, 7.414, 14.396], [2.14, 6.054, 12.847], [4.653, 4.762, 6.742], [9.652, 3.538, 6.017], [5.748, 5.86, 10.362], [3.887, 8.024, 13.232], [3.261, 10.345, 7.875], [5.772, 2.644, 9.745], [5.972, 5.36, 11.856], [2.427, 6.158, 9.672], [1.639, 10.004, 10.226], [0.679, 6.824, 12.93], [9.175, 4.836, 8.639], [6.327, 1.685, 5.242], [5.993, 0.391, 6.17], [7.07, 10.093, 10.126], [0.378, 9.396, 11.094], [0.166, 2.249, 5.876], [3.303, 5.57, 6.318], [9.492, 9.324, 10.374], [5.41, 5.811, 7.708], [2.508, 6.942, 6.735], [6.351, 8.931, 12.324], [5.42, 2.598, 11.302], [7.931, 8.806, 9.484], [2.224, 7.022, 8.327], [3.272, 8.268, 6.242], [9.987, 6.098, 7.973], [8.67, 9.215, 6.533], [1.891, 0.118, 5.701], [7.948, 7.555, 10.647], [4.352, 3.371, 7.579], [5.732, 1.125, 11.882], [10.084, 5.055, 5.57], [0.534, 0.724, 6.405], [9.581, 4.268, 10.108], [1.067, 7.062, 6.023], [2.598, 0.461, 13.373], [6.297, 3.775, 12.028], [8.748, 9.251, 8.155], [8.274, 3.358, 5.161], [9.363, 3.619, 7.6], [5.638, 2.512, 8.167], [3.846, 2.99, 11.515], [6.735, 10.385, 11.655], [4.533, 5.569, 12.552], [0.239, 4.797, 11.077], [4.597, 10.316, 5.602], [0.81, 0.624, 8.034], [6.348, 6.304, 8.908], [2.651, 3.222, 10.391], [3.49, 6.827, 12.304], [2.168, 0.381, 8.924], [7.698, 5.417, 8.903], [6.976, 6.35, 12.733], [0.947, 5.976, 10.248], [2.056, 6.731, 19.518], [2.457, 6.991, 17.621], [7.581, 8.084, 20.053], [2.051, 0.142, 23.239], [2.12, -0.158, 19.764], [0.658, 5.266, 19.558], [3.8, 6.541, 23.671], [3.8, 9.348, 23.612], [7.298, 9.35, 23.619], [7.302, 1.291, 23.67], [3.8, 4.099, 23.617], [7.981, 0.164, 19.282], [6.989, 2.56, 19.989], [1.924, 9.462, 18.017], [9.04, 4.145, 21.663], [6.038, 1.254, 17.671], [9.049, 6.866, 21.855], [9.049, 0.144, 23.242], [5.549, 9.393, 21.658], [5.942, 9.155, 18.388], [0.443, 8.013, 20.074], [5.963, 0.511, 19.405], [1.904, 1.556, 18.499], [2.05, 5.393, 23.244], [9.009, 6.929, 18.301], [3.586, 2.158, 14.97], [9.039, 9.394, 21.657], [7.302, 7.882, 16.317], [7.298, 4.101, 23.625], [5.549, 4.145, 21.662], [5.551, 0.144, 23.243], [3.996, 0.09, 19.089], [5.502, 4.129, 19.502], [5.074, 3.952, 17.622], [3.8, 1.289, 23.669], [0.301, 2.73, 22.143], [0.555, 0.434, 17.31], [2.002, 3.526, 19.354], [2.048, 4.141, 21.661], [0.063, 0.199, 19.521], [3.802, 7.979, 22.14], [2.051, 1.614, 21.852], [5.55, 6.866, 21.858], [2.047, 9.39, 21.656], [3.952, 8.686, 17.864], [9.096, 5.388, 19.618], [0.298, 9.348, 23.609], [0.301, 6.541, 23.669], [3.422, 8.172, 19.994], [9.426, 1.547, 17.368], [0.301, 7.978, 22.139], [1.646, 0.668, 15.638], [7.3, 2.734, 22.146], [9.287, 9.019, 19.394], [7.302, 6.542, 23.672], [3.801, 2.73, 22.143], [0.24, 2.746, 20.115], [9.04, 2.002, 19.248], [0.302, 1.29, 23.668], [9.049, 5.395, 23.246], [5.552, 1.616, 21.857], [8.876, 3.874, 18.559], [6.866, 7.34, 18.226], [5.551, 5.394, 23.247], [9.05, 1.618, 21.855], [0.299, 4.099, 23.614], [6.924, 5.55, 19.422], [3.658, 5.343, 17.109], [3.885, 2.753, 20.019], [2.05, 6.864, 21.854], [3.944, 5.6, 15.243], [7.3, 7.983, 22.143], [1.373, 2.64, 14.008], [5.321, 7.432, 15.01], [5.026, 6.856, 17.595], [9.135, 9.939, 13.294], [3.095, 4.119, 13.8], [10.209, 5.58, 12.423], [10.463, 10.224, 12.571], [8.72, 8.403, 13.09], [2.372, 9.069, 14.479], [4.073, 9.069, 15.991], [2.282, 1.509, 14.404], [3.495, 5.247, 19.498], [9.492, 7.584, 16.066], [7.675, -0.023, 16.68], [9.689, 9.375, 17.406], [3.916, 1.924, 17.178], [9.162, 10.166, 14.77], [8.048, 0.31, 12.596], [2.981, 4.603, 9.559]]}, "run_times": ["melt and quench of 2 cells with the learned potential PET-MAD, 64 runs (163 atoms): 2,156 to 5,299 s each on 4 vCPUs (AMD EPYC, Intel Xeon).", "r²SCAN relaxation, 128 runs (163 atoms): 114 to 1,486 s each on 16 vCPUs (AMD EPYC, Intel Xeon).", "HSE06 single point, 4 runs (163 atoms): 415 to 686 s each on 16 vCPUs (AMD EPYC, Intel Xeon)."]}